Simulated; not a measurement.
{"formula": "MgMn3Rh3P4", "space_group": "P-6m2", "property": "Bader charges", "method": {"name": "r²SCAN, with Bader's analysis of the density", "program": "our DFT code", "known_error": "In our tests on over 100 crystals, our DFT code's and VASP's mean charges of an element differed by 0.01 e in the median, and by about 0.3 e at most, in perchlorates, where our DFT code's match a calculation with all the electrons."}, "notes": ["Sites are numbered by element in the order of the structure's list, and are given only where an element's atoms differ by 0.05 e or more.", "A Bader charge is not an oxidation state: in a salt it's usually smaller, and in an alloy it also counts how the atoms share the space.", "Our own script averages the atoms' charges, and gives any maximum of the density on a bond between two like atoms of a non-metal or metalloid to those atoms.", "Electrons between the atoms, as in an electride, count as an atom's unless the density has a maximum there.", "The remaining notes are on the crystal's structure and ground state.", "r²SCAN can give a metal moments that are too large, or that the real one lacks, and can choose the wrong order."], "values": {"mean_charges_e": {"Mg": 1.68, "Mn": 0.85, "Rh": -0.41, "P": -0.75}, "charges_of_unlike_sites_e": {"P1": -0.39, "P2": -0.86}, "mean_basin_volumes_Å3": {"Mg": 5.7, "Mn": 10.2, "Rh": 16.6, "P": 16.4}}, "structure": {"cell": {"a": 7.06, "c": 3.519}, "sites": [["Mg", "1a", 0, 0, 0], ["Mn", "3j", 0.54, 0.46, 0], ["Rh", "3k", 0.1979, 0.8021, 0.5], ["P", "1c", "1/3", "2/3", 0], ["P", "3k", 0.8215, 0.1785, 0.5]], "relaxed_in": "r²SCAN", "starting_structure": "a calculated one from the Open Quantum Materials Database"}, "ground_state": {"method": "r²SCAN", "program": "our DFT code", "energy_above_hull_meV_per_atom": 1, "magnetic_order": "antiferromagnetic"}, "run_times": {"this_property": ["Our DFT code, r²SCAN single point with Bader charges (22 atoms, 7×7×7 k-mesh, spin-polarised): 54 s on 16 vCPUs (AMD EPYC)."]}}